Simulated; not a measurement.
{"property": "binding energies and charge levels of a defect pair", "host": "silicon", "formula": "Si", "space_group": "Fd-3m", "defect": "Al on a site of Si next to Sn on a site of Si", "symbol": "Al_Si–Sn_Si", "method": "The defects' values and the gaps are calculated by DFT, and not measured. The main ones are the hybrid HSE06's, with r²SCAN's beside them where those were obtained. The program is the DFT code, a plane-wave PAW code, at 420 eV, with one mean-value k-point in each supercell. In every functional the cell is held at r²SCAN's lattice, and the host's sites and the distances between them are r²SCAN's. At each charge r²SCAN relaxed many starts in the small cell (sites, bonds made or broken, spins and random moves), and the best of those in the main cell. HSE06 then relaxed the best few at the charges that might be stable, with further starts where a carrier might settle on one atom. In the main cell the lowest states' energies add r²SCAN's change from that k-point to a 2×2×2 mesh. Charged cells have Kumagai and Oba's correction (Phys. Rev. B 89, 195205), by our own code, with the static permittivity. Band edges are the perfect crystal's in the same functional, a hybrid's from a coarse mesh plus r²SCAN's change to a fine one, and they aren't shifted to the measured gap. As a check of the size, r²SCAN's lowest structures were relaxed again in the large cell. There is no spin–orbit coupling, dispersion term or vibrational energy. Each run's spin is collinear and fixed. Open shells with no net spin were tried only on dangling bonds in a covalent crystal, or where some moments had turned over by themselves. Holes on separate anions were mostly tried only with parallel spins, so their net spin is undecided.", "known_error": "Against 60 measured levels of pairs, most of them in Si and none a deep one in an oxide, this method's HSE06 missed by 0.09 eV on average and by at most 0.42, so close levels or spins may be in the wrong order, and 14 of the 60 came out metastable or at or beyond a band's edge. Against 18 measured binding energies HSE06 missed by 0.21 eV on average and by at most 0.74, nearly always binding too strongly. Other functionals' values weren't checked against measurements. Levels in wide-gap oxides and nitrides are probably less sure, since they move with the share of exact exchange. The large cell moved about 95% of r²SCAN's levels and bindings by 0.09 eV or less, though it tends to move a layered host's further. Searching 61 defects again, with three times the random moves, found a lower state in HSE06 for 5 of them, by 0.2 to 0.5 eV, and at 7 of 183 stable charges.", "definitions": "The two parts are nearest neighbours of their kinds of site, and an interstitial lies beside its partner or on an atom beside it. A binding energy is the separate parts' energy less the pair's, so it's positive where they attract. At a fixed charge the parts share it in the cheapest way that their counted states allow, which may leave a hole (h⁺) or an electron (e⁻) to the crystal. At a given Fermi level each has its own stable charge, and electrons come and go at that level. A neutral defect is the lowest of its neutral state and its charged ones with their carriers given to the crystal, at the band's edge or self-trapped. Each charge has the lowest sites, shape and spin that were found for it, so a level may join states on unlike sites. Levels are thermodynamic. Stable charges, structures and unlabelled values are HSE06's. A level at or just beyond an edge is of a localised state, and may lie inside the real gap, above all where HSE06's is too narrow. Another functional's values are for the same charges, from its own valence band, and may lie outside its own gap. They're left out where no such state was obtained in it, or its lowest isn't counted. A state isn't counted if a carrier has over 30% of its weight spread on the far half of the atoms, so shallow, hydrogen-like levels are missing, and such a donor or acceptor shows as charged across the gap. Nor is one in which the host breaks down at an extreme charge, by joining its anions with more holes than the parts bring or by further atoms leaving their sites, though most that have a milder charge's shape do count, as do most pairs with v_O at +2. Such states weren't searched in full. A state's energy is its cell's less the perfect cell's, with its electrons exchanged at the valence band's top and no reservoir for its atoms. Its nearest atoms are in Å from its middle. An atom's moment is the spin in its share of the cell, which can be a neighbour's dangling bond's. A small v is a vacancy.", "notes_with_values_in_HSE06_unless_they_name_another_method": ["Some of these results are doubtful; see the notes after them."], "band_gap_eV": {"HSE06": 1.14, "r2SCAN": 0.77}, "binding_energies": {"at_fixed_charge": [{"reaction": "Al_Si(-1) + Sn_Si(0) + h⁺ → Al_Si–Sn_Si(0)", "binding_eV": {"HSE06": 0.17}}, {"reaction": "Al_Si(-1) + Sn_Si(0) → Al_Si–Sn_Si(-1)", "binding_eV": {"HSE06": -0.07, "r2SCAN": -0.07, "r2SCAN_in_the_large_cell": -0.07}}], "by_fermi_level_in_HSE06": [{"fermi_level": "the valence band's top", "reaction": "Al_Si(-1) + Sn_Si(0) → Al_Si–Sn_Si(0) + e⁻", "binding_eV": {"HSE06": 0.17}}, {"fermi_level": "mid-gap", "reaction": "Al_Si(-1) + Sn_Si(0) → Al_Si–Sn_Si(-1)", "binding_eV": {"HSE06": -0.07}}, {"fermi_level": "the conduction band's bottom", "reaction": "Al_Si(-1) + Sn_Si(0) → Al_Si–Sn_Si(-1)", "binding_eV": {"HSE06": -0.07}}], "between_neutral_defects_in_HSE06": {"binding_eV": {"HSE06": 0.17}, "with_their_carriers_in_the_crystal": ["Al_Si(-1)"]}, "further_apart_in_r2SCAN": {"charge": -1, "about": "Some pairings beyond nearest neighbours, on the nearest pair's kinds of site, each relaxed once at its spin, with no search. A negative energy means that it's bound more strongly.", "pairings": [{"sites_apart_Å": 3.85, "energy_above_the_nearest_pair_eV": {"r2SCAN": -0.06}}, {"sites_apart_Å": 4.52, "energy_above_the_nearest_pair_eV": {"r2SCAN": -0.1}}, {"sites_apart_Å": 5.45, "energy_above_the_nearest_pair_eV": {"r2SCAN": -0.08}}]}}, "stable_charges_in_HSE06": [0, -1], "charge_transition_levels": [{"transition": "(0/-1)", "above_valence_band_eV": {"HSE06": 0.24, "r2SCAN": 0.13, "r2SCAN_in_the_large_cell": 0.11}, "below_conduction_band_in_HSE06_eV": 0.9}], "levels_at_or_just_beyond_an_edge_in_HSE06": [{"transition": "(+1/0)", "above_valence_band_eV": {"HSE06": -0.04}, "below_conduction_band_in_HSE06_eV": 1.18}], "parts_alone": {"Al_Si": {"stable_charges_in_HSE06": [-1], "charge_transition_levels": []}, "Sn_Si": {"stable_charges_in_HSE06": [0], "charge_transition_levels": []}}, "states": [{"method": "HSE06", "charge": 1, "stable_for_fermi_levels_eV": null, "net_spin_μB": 0, "structure": "One Al lies 0.33 Å from a 4-fold site of Si, with 3 Si at 2.38 to 2.40 Å and 1 Sn at 2.77 Å. One Sn lies on a 4-fold site of Si, with 3 Si at 2.52 to 2.53 Å and 1 Al at 2.77 Å. Those two atoms are 2.77 Å apart.", "energy_eV": {"HSE06": -5291.778}, "of_which_Kumagai_Oba_correction_eV": 0.107}, {"method": "HSE06", "charge": 0, "stable_for_fermi_levels_eV": [0.0, 0.24], "net_spin_μB": 1, "structure": "One Al lies on a 4-fold site of Si, with 3 Si at 2.39 to 2.40 Å and 1 Sn at 2.69 Å. One Sn lies on a 4-fold site of Si, with 3 Si at 2.52 to 2.53 Å and 1 Al at 2.69 Å. Those two atoms are 2.69 Å apart. Its largest moments, in μB, are 0.21 on Sn and 0.15 on Al.", "energy_eV": {"HSE06": -5291.816}, "of_which_Kumagai_Oba_correction_eV": 0, "nearest_atoms": ["Al -0.78 0.77 0.78", "Sn 0.78 -0.77 -0.78", "Si -2.04 -0.82 2.04", "Si 0.83 2.03 2.03", "Si -2.03 2.03 -0.83", "Si 2.21 0.74 -2.21", "Si -0.75 -2.20 -2.20", "Si 2.20 -2.20 0.75"]}, {"method": "HSE06, with r²SCAN's change to the finer mesh in its energy", "charge": -1, "stable_for_fermi_levels_eV": [0.24, 1.14], "net_spin_μB": 0, "structure": "One Al lies on a 4-fold site of Si, with 3 Si at 2.40 Å and 1 Sn at 2.57 Å. One Sn lies on a 4-fold site of Si, with 3 Si at 2.52 to 2.53 Å and 1 Al at 2.57 Å. Those two atoms are 2.57 Å apart.", "energy_eV": {"HSE06": -5291.573}, "of_which_Kumagai_Oba_correction_eV": 0.065, "nearest_atoms": ["Al -0.74 0.74 0.74", "Sn 0.74 -0.74 -0.74", "Si 0.79 2.04 2.05", "Si -2.05 2.05 -0.79", "Si -2.04 -0.79 2.04", "Si 2.21 -2.21 0.70", "Si -0.70 -2.21 -2.21", "Si 2.21 0.70 -2.21"]}], "search": {"charges_tried": [-3, -2, -1, 0, 1, 2, 3], "r2SCAN_relaxations_in_the_small_cell": 232, "r2SCAN_relaxations_in_the_main_cell": 9, "HSE06_relaxations": 3}, "host_crystal": {"lattice": "relaxed in r²SCAN", "primitive_cell_Å": ["0.0000 2.7221 -2.7221", "-2.7221 -2.7221 0.0000", "0.0000 2.7221 2.7221"], "atoms_Å": ["Si -2.0415 0.6805 -2.0416", "Si -0.6805 2.0416 2.0416"], "static_permittivity_in_r2SCAN_xx_yy_zz": [11.7, 11.7, 11.7], "supercells": {"small": {"atoms": 64, "nearest_image_Å": 10.9}, "main": {"atoms": 216, "nearest_image_Å": 16.3, "matrix": [[-3, -6, -3], [-3, 0, 3], [-3, 0, -3]], "k_point": [0.23, -0.23, -0.25]}, "large": {"atoms": 512, "nearest_image_Å": 21.8}}}, "notes_on_the_results": {"notes_with_values_in_HSE06_unless_they_name_another_method": ["Al_Si–Sn_Si(+1) is at one k-point alone, with no change to the finer mesh.", "Al_Si–Sn_Si(0) is at one k-point alone, with no change to the finer mesh."]}, "run_times": ["search of many r²SCAN relaxations, four at a time, in the small cell, 10 runs (64 atoms): 233 to 766 s each on 16 vCPUs (AMD EPYC).", "r²SCAN relaxation, in the main cell, 13 runs: 70 to 245 s each on 8 vCPUs (AMD EPYC).", "HSE06 band edges, in the primitive cell (2 atoms): 7 s on 32 vCPUs (AMD EPYC).", "r²SCAN band edges, in the primitive cell, 2 runs (2 atoms): 6 to 14 s each on 32 vCPUs (AMD EPYC).", "HSE06 relaxation, in the main cell, 4 runs: 7 to 16 s each on one H100.", "r²SCAN single point, in the main cell on 2×2×2 k-points, 10 runs: 87 to 248 s each on 16 vCPUs (AMD EPYC, Intel Xeon).", "r²SCAN single point, in the main cell, 3 runs: 65 to 92 s each on 8 vCPUs (AMD EPYC).", "r²SCAN relaxation, in the large cell: 113 s on 32 vCPUs (AMD EPYC).", "r²SCAN relaxation, in the large cell, 3 runs: 9 to 14 s each on one H100."]}